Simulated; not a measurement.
{"formula": "Ce2H2I3Br", "space_group": "P3m1", "property": "a calculation that gave no result", "of": {"calculation": "relaxation and ground state"}, "method": {"name": "r²SCAN+rVV10", "program": "dft"}, "structure": {"cell": {"a": 4.182, "c": 15.808}, "sites": [["Ce", "1a", 0, 0, 0], ["Ce", "1a", 0, 0, 0.4905], ["H", "1b", "1/3", "2/3", 0.4931], ["H", "1c", "2/3", "1/3", 0.9996], ["I", "1b", "1/3", "2/3", 0.1391], ["I", "1b", "1/3", "2/3", 0.8608], ["I", "1c", "2/3", "1/3", 0.6295], ["Br", "1c", "2/3", "1/3", 0.369]], "relaxed_in": null, "starting_structure": "a calculated one from the Open Quantum Materials Database"}, "notes_on_the_results": {"notes": ["The electrons settled in another state when the bands were calculated."]}, "run_times": {"relaxation_and_ground_state": ["The learned potential PET-MAD, first guess at the structure, which DFT may not use (8 atoms): 13 s on 4 vCPUs (AMD EPYC).", "r²SCAN+rVV10 single point, 3 runs (8 atoms, spin-polarised): from 49 s (144 k-points, light settings) to 8.7 min (72 k-points) on 4 vCPUs, summing to 11 min.", "r²SCAN+rVV10 single point, 14 runs (spin-polarised): from 40 s (8 atoms, 256 k-points, light settings) to 17 min (32 atoms, 36 k-points, light settings) on 16 vCPUs, summing to 84 min.", "r²SCAN+rVV10 relaxation, 10 runs (spin-polarised): from 1.8 min (8 atoms, 225 k-points, 6 steps) to 21 min (16 atoms, 40 k-points, 8 steps) on 16 vCPUs, summing to 87 min.", "r²SCAN+rVV10 relaxation, 2 runs (spin-polarised): 9.4 min (16 atoms, 84 k-points, 5 steps) and 49 min (32 atoms, 24 k-points, 6 steps) on 32 vCPUs (Intel Xeon).", "r²SCAN+rVV10 single point (8 atoms, 144 k-points, light settings): 11 s on 4 vCPUs (Intel Xeon).", "r²SCAN+rVV10 relaxation, with its SCF unconverged (32 atoms, 24 k-points, spin-polarised): 18 min on 16 vCPUs (Intel Xeon).", "r²SCAN+rVV10 single point with band energies, 4 runs (16 atoms, 84 k-points, bands at 116 k-points, spin-polarised): 2.8 to 7.5 min each on 16 vCPUs (AMD EPYC), summing to 19 min.", "r²SCAN+rVV10 single point with band energies (16 atoms, 84 k-points, bands at 116 k-points, spin-polarised): 5.1 min on 32 vCPUs (AMD EPYC).", "Together these used 90 vCPU-hours."]}}